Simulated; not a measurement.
{"formula": "Mn3O4F2", "space_group": "P2_1/c", "property": "magnetic ground state among collinear orders", "method": {"name": "r²SCAN+U (U = 1.7 eV on Mn)", "program": "dft", "known_error": "On oxides and halides with a U in our tests, it told rightly whether a magnet has a net moment or is an antiferromagnet in 158 of 184, missed measured ordered moments by 0.3 μB on average, and gave an order to 10 of 11 that really have none. Its competing phases and elements may have used any of our builds. Put on one zero, their energies agreed within 0.13 meV per atom in nine of ten, but about one magnetic run in fifty ended in another state."}, "notes": ["The moments are spins alone, and a site's is that within a sphere whose radius is about 0.4 of its atom's shortest bond.", "A label such as Mn2 counts that element's sites, in the structure's order.", "In our tests on oxides, the gap in r²SCAN with a U missed measured ones by 0.5 eV on average, and was about as often too wide as too narrow.", "With a U, an order of the d orbitals can distort a crystal far more than it really does."], "caution": "Some of these results are doubtful; see the notes after them.", "values": {"magnetic_order": "ferromagnetic", "kind_of_order_is_decided_in_this_method": true, "net_moment_μB_per_formula_unit": 11.0, "magnetisation_T": 1.35, "site_moments_μB": {"Mn2": 3.4, "Mn1": 2.8, "Mn3": 3.28, "O2": -0.06, "O3": -0.06, "O1": -0.04, "O4": -0.05, "F1": 0.05, "F2": 0.04}, "list_of_orders": [{"order": "parallel spins", "energy_meV_per_magnetic_atom": 0}, {"order": "spins opposed in none of the Mn–Mn pairs at 2.99 Å, half at 3.42 Å, none at 3.44 Å and half at 3.90 Å", "energy_meV_per_magnetic_atom": 8.9}, {"order": "spins opposed in none of the Mn–Mn pairs at 2.99 Å, all at 3.42 Å, none at 3.44 Å and all at 3.90 Å", "energy_meV_per_magnetic_atom": 14.2}, {"order": "spins opposed in none of the Mn–Mn pairs at 2.99 Å, none at 3.42 Å, half at 3.44 Å and all at 3.90 Å", "energy_meV_per_magnetic_atom": 33}, {"order": "spins opposed in all of the Mn–Mn pairs at 2.99 Å, half at 3.42 Å, half at 3.44 Å and half at 3.90 Å", "energy_meV_per_magnetic_atom": 133}]}, "structure": {"cell": {"a": 5.478, "b": 13.814, "c": 5.46, "beta": 113.54}, "sites": [["Mn", "4e", 0.2036, 0.175, 0.289], ["Mn", "4e", 0.2513, 0.5004, 0.2514], ["Mn", "4e", 0.2899, 0.674, 0.7083], ["O", "4e", 0.086, 0.0671, 0.4174], ["O", "4e", 0.1283, 0.731, 0.3521], ["O", "4e", 0.3512, 0.2331, 0.6189], ["O", "4e", 0.4141, 0.5659, 0.5912], ["F", "4e", 0.0823, 0.1065, 0.9468], ["F", "4e", 0.4443, 0.6118, 0.0863]], "relaxed_in": "r²SCAN+U (U = 1.7 eV on Mn)", "starting_structure": "a calculated one from the Materials Project"}, "ground_state": {"method": "r²SCAN+U", "program": "dft", "energy_above_hull_meV_per_atom": 31}, "notes_on_the_results": {"notes": ["By their coarse meshes of k-points, the list's energies can be several meV off.", "The crystal's relaxation began in space group Pnnm with 18 atoms in the primitive cell, and didn't keep that symmetry.", "This is the lowest state found from 18 collinear starts. The list's distances and energies, per Mn, are from rougher runs with fewer k-points, on the structure to which parallel spins first relaxed. With the two compared states relaxed and with the full k-points, the best other state lies 2.2 meV per Mn higher. The list leaves out further states, from +44 up.", "Parallel spins gain 14.1 meV per Mn by a distortion that changes the crystal's symmetry, to which an opposed order led, and the comparison allows for that.", "The electrons with a U may settle in several states, and this is the lowest that a search found in this cell. The orbitals with a U have less symmetry than the starting structure, and the atoms were free to follow."]}}